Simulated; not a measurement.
{"formula": "In2AlSb3", "space_group": "I-4m2", "property": "point defect", "of": {"defect": "interstitial In"}, "method": {"name": "r²SCAN+rVV10 supercell at one k-point, searched from several starting structures in PBEsol, corrected for its size, and set against HSE06's band edges", "program": "VASP 6.6.1, with our DFT code for the band edges and the permittivity, and pydefect 0.10.1 for the correction", "known_error": "This sort of defect wasn't checked systematically, but donors' levels deeper than 0.1 eV were 0.4 eV from measured ones on average, and anion vacancies' 0.6 eV; formation energies were 0.5 eV off for Schottky and Frenkel pairs, nearly all in halides, and a like calculation of neutral oxygen vacancies was 0.8 eV off."}, "notes": ["Charges from +3 to −3 were calculated, in a supercell of 54 atoms whose images lie 13.6 Å apart. There, at one mean-value k-point, away from Γ, VASP relaxed 18 defect structures with PBEsol, and then, with r²SCAN+rVV10, the best at each charge that the defect held. A relaxation stops, often at its first step in the second functional, once it is predicted to gain under 4 meV more in the first or 8 meV in the second, and that gain is counted. One that runs out of steps may have up to 50 meV left. The size correction (after Kumagai and Oba) uses a static permittivity of 14.4 to 14.7 by axis.", "The remaining notes are on the crystal's structure and ground state.", "Without spin–orbit coupling, a narrow gap in r²SCAN+rVV10 of a compound of Sb, Te, Hg or Tl can be too wide as well as too narrow.", "With spin–orbit coupling a gap in r²SCAN+rVV10 is usually too narrow, so it needn't be nearer the real one than the gap without."], "caution": "Some of these results are doubtful; see the notes after them.", "structure": {"cell": {"a": 4.519, "c": 19.214}, "sites": [["In", "4e", 0, 0, 0.3365], ["Al", "2a", 0, 0, 0], ["Sb", "2c", 0, 0.5, 0.25], ["Sb", "4f", 0, 0.5, 0.5762]], "relaxed_in": "r²SCAN+rVV10", "starting_structure": "a calculated one, made by putting other elements into a structure from the Materials Project or the Crystallography Open Database and relaxing it with the learned potential PET-OMat"}, "values": {"host_band_gap_eV": 0.94, "stable_charges": [1, 0], "further_charges_may_be_stable": true, "transition_levels": [{"charges": "+1/0", "above_valence_band_eV": 0.93, "below_conduction_band_eV": 0.0, "kind": "shallow donor"}], "formation_energy_with_fermi_level_at_valence_band_top_eV": {"+2": null, "+1": null, "0": null, "-1": 4.02}, "formation_energy_with_fermi_level_in_mid_gap_eV": null, "growth_for_these_energies": {"favours_the_defect": "most", "chemical_potentials_from_elements_at_0_K_eV": {"In": 0.0}, "in_equilibrium_with": ["the phases into which the crystal would decompose, in its place", "elemental In"]}, "opposite_growth": {"chemical_potentials_from_elements_at_0_K_eV": {"In": -0.4}, "in_equilibrium_with": ["the phases into which the crystal would decompose, in its place", "elemental Sb", "solid InAlSb₂ from Alexandria"], "adds_to_formation_energy_eV": 0.4}}, "ground_state": {"method": "r²SCAN+rVV10", "program": "our DFT code", "energy_above_hull_meV_per_atom": 8, "magnetic_order": "none"}, "notes_on_the_results": {"notes": ["Aligned by the mean electrostatic potential, HSE06's valence-band top lies 0.15 eV below r²SCAN+rVV10's, and its conduction-band bottom 0.10 eV above r²SCAN+rVV10's, whose gap is 0.69 eV with the supercell's settings. These values leave out spin–orbit coupling, which narrows the ground state's gap by 0.21 eV. Unless it is said below, a deep level stays put while those edges move, so its depth changes by that edge's shift.", "The level (+1/0) is shallow: no deeper state of its electron was found by a search that began in PBEsol, and a hydrogen-like model with a calculated band mass of 0.073 free-electron masses binds it by under 0.01 eV. It isn't known whether the defect can turn negative.", "At a charge of +1, it has 4 Sb at 2.91 to 3.01 Å, 1 Al at 3.16 Å and 5 In at 3.24 to 3.33 Å.", "At a charge of −1 it or the atoms near it can rearrange, but the best such structure that was found seems to miss being stable by 0.73 eV (which isn't settled) where it comes nearest: it has 3 In at 2.83 to 3.34 Å, 1 Al at 2.89 Å and 4 Sb at 2.99 to 3.18 Å, and one Sb atom has moved 0.8 Å away from it.", "These energies put the crystal 8 meV per atom above its competing phases of other formulas, which is within the functional's error, so it is taken as level with them, which narrows the chemical potentials' range or fixes them.", "This method gives each carrier all of its band edge's move from r²SCAN to HSE06, or none of it, though a carrier may really take a part. Carriers in a wide orbital are given all of it, which raises the calculated state by 0.3 eV at a charge of +3 and 0.2 eV at +2, and may be too much. So the energy at a charge of +3 turns on that, and isn't settled.", "These numbers aren't settled, and are only for information. With the Fermi level at the valence-band top, the formation energy came out at 2.09 eV at a charge of +3.", "At a charge of +2, where it isn't stable, the last carriers may be the band's own, which only so small a cell holds near the defect. Only its likeliest places were calculated, so a lower one may have been missed. Only the nearest neighbours are listed, so longer bonds may be left out.", "At some charges this In may be lower in a void between cations, since the search didn't start it in every void. So the values that this is likeliest to change aren't given, and the others are for the structures that were found."]}, "run_times": {"this_property": ["Our DFT code, r²SCAN single point, 2 runs (6 atoms): 7 s (75 k-points) and 12 s (243 k-points) on 4 vCPUs (AMD EPYC).", "Our DFT code, r²SCAN single point with band energies, 3 runs (6 atoms, 147 k-points): from 7 s (bands at 4 k-points) to 18 s (bands at 65 k-points) on 4 vCPUs (AMD EPYC), summing to 33 s.", "Our DFT code, HSE06 single point (6 atoms, 72 k-points): 26 s on 16 vCPUs (AMD EPYC).", "Our DFT code, r²SCAN DFPT Γ-point phonons, permittivity and Born charges with their ground state (6 atoms, 243 k-points, further k-points of its own for the field's response): 49 s on 16 vCPUs (AMD EPYC).", "pydefect, finite-size charge corrections, 22 runs: 2 to 3 s each on 4 vCPUs, summing to 48 s.", "Its runs, timed or not, include those on the perfect crystal, and any on an element, but not those behind its hull of competing phases."]}}